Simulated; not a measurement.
{"material": "amorphous Al₂Hf₂O₇ on monolayer MoS₂", "family": "amorphous insulators on monolayer channels", "design": {"channel": "MoS2", "host": "Hf", "guest": "Al", "share": 0.5, "nitrogen": 0}, "what": "one cell of amorphous Al₂Hf₂O₇", "formula": "Al20Hf20O70", "method": "Quenched from the melt with the learned potential PET-MAD, which also gave the vibrations, and relaxed with its cell in r²SCAN (our DFT code). The gap with vibrations is from one snapshot, so its difference from the gap at rest is noisy. A gap is at Γ. It passes over one filled level for every 20 anions, and up to as many empty ones that are spread over fewer than ten atoms. The optical permittivity is from r²SCAN in VASP.", "check_against_measurements": {"summary": "This method failed its check, against 20 barriers for holes by photoemission on MoS₂ and WS₂ of one or more layers. A change of insulator was 1.31 eV off (root mean square), where 0.5 was allowed and predicting no change gives 1.28. The values were 1.0 eV off, and the worst, one each of TiO₂ and ZnO, 2.5 eV. Three changes of channel on silica were 0.95 eV off, against 0.57. Six conduction edges by internal photoemission were from 0.4 eV too low to 1.4 eV too high. These figures are from before hydrogen was tethered to the anions in the melt. The channel's gap, which the barrier for electrons subtracts, is unchecked, as are the density, the permittivity and the bonds.", "properties": {}}, "caveats": ["By our own rule, a cell is partly crystallised if its cations' strongest Bragg peak is over half a perfect crystal's. Glassy ones have 0.15 to 0.4 of it, and some lie between.", "The hybrid's gaps of these glasses can miss those of real films by about 2 eV either way. Silica's is 9.9 eV against a measured 8.9 (Afanas'ev and Stesmans, 2000)."], "quench_ps": 13.8, "partly_crystallised": false, "density_g_cm3": 6.605, "optical_permittivity_zz": 3.562, "gap_ev": {"r2scan": 4.712, "hse06": 5.762, "dielectric_dependent_pbe0": 6.805, "dielectric_dependent_pbe0_with_vibrations": 6.727}, "cations": {"Al": {"anions_around": 4.6, "median_bond_angstrom": 1.808}, "Hf": {"anions_around": 6.6, "median_bond_angstrom": 2.128}}, "largest_force_left_ev_angstrom": 0.027, "structure_from_learned_potential": {"lattice_angstrom": [[10.969, 0.0, 0.0], [0.0, 10.969, 0.0], [0.0, 0.0, 10.969]], "sites_fractional": [["O", 0.7333, 0.0689, 0.5958], ["O", 0.1967, 0.3906, 0.5133], ["O", 0.6521, 0.5876, 0.9944], ["O", 0.3392, 0.4156, 0.8279], ["O", 0.7647, 0.4829, 0.4072], ["Al", 0.8196, 0.0378, 0.1985], ["O", 0.9248, 0.3694, 0.2627], ["O", 0.1515, 0.3417, 0.2653], ["O", 0.6757, 0.3422, 0.1348], ["Hf", 0.7596, 0.6913, 0.4604], ["O", 0.778, 0.2688, 0.4911], ["Al", 0.0032, 0.8765, 0.5022], ["O", 0.9471, 0.9695, 0.6215], ["O", 0.0989, 0.3746, 0.765], ["Al", 0.164, 0.6685, 0.1069], ["O", 0.5368, 0.0443, 0.3837], ["Al", 0.573, 0.4523, 0.0598], ["Hf", 0.0218, 0.2868, 0.1284], ["Al", 0.4526, 0.0719, 0.9956], ["Hf", 0.3657, 0.3648, 0.4787], ["Al", 0.0525, 0.5765, 0.55], ["O", 0.4783, 0.087, 0.1586], ["O", 0.2531, 0.5694, 0.0053], ["Al", 0.0926, 0.2955, 0.6023], ["O", 0.6015, 0.36, 0.9145], ["O", 0.0302, 0.2406, 0.4404], ["O", 0.8345, 0.9655, 0.8917], ["O", 0.9274, 0.3914, 0.9888], ["O", 0.8566, 0.4587, 0.7594], ["O", 0.9713, 0.2012, 0.6629], ["O", 0.0308, 0.0089, 0.414], ["Al", 0.6453, 0.6961, 0.8633], ["O", 0.1642, 0.0802, 0.7969], ["O", 0.3743, 0.4604, 0.3225], ["O", 0.5406, 0.5664, 0.1803], ["O", 0.3862, 0.1787, 0.8895], ["Hf", 0.8917, 0.1153, 0.5039], ["Hf", 0.98, 0.0526, 0.7855], ["Hf", 0.266, 0.4503, 0.165], ["O", 0.5039, 0.8007, 0.2331], ["Hf", 0.9407, 0.8252, 0.9468], ["O", 0.1289, 0.7817, 0.5043], ["O", 0.4316, 0.2592, 0.629], ["O", 0.4497, 0.4924, 0.5895], ["O", 0.6925, 0.9421, 0.1859], ["Hf", 0.7285, 0.2319, 0.9776], ["O", 0.3372, 0.2137, 0.3616], ["Al", 0.9505, 0.3458, 0.8255], ["Hf", 0.2809, 0.7536, 0.6216], ["O", 0.9792, 0.4277, 0.5455], ["O", 0.6821, 0.8347, 0.5221], ["O", 0.623, 0.8523, 0.7717], ["O", 0.8672, 0.2088, 0.8593], ["Hf", 0.7499, 0.3253, 0.3115], ["Al", 0.3257, 0.312, 0.9515], ["O", 0.6139, 0.0821, 0.9453], ["Hf", 0.6011, 0.1724, 0.549], ["Hf", 0.5126, 0.4099, 0.7539], ["Al", 0.5441, 0.6248, 0.6025], ["O", 0.2816, 0.9239, 0.6876], ["O", 0.0743, 0.5308, 0.1312], ["O", 0.0683, 0.1268, 0.1989], ["Hf", 0.109, 0.9492, 0.1533], ["Hf", 0.3242, 0.1066, 0.6957], ["O", 0.0183, 0.601, 0.8774], ["Hf", 0.211, 0.8991, 0.869], ["O", 0.0365, 0.8542, 0.7985], ["O", 0.8479, 0.1682, 0.102], ["O", 0.5669, 0.2789, 0.3794], ["Hf", 0.79, 0.4264, 0.5846], ["Al", 0.8961, 0.6163, 0.7589], ["O", 0.6364, 0.8161, 0.9851], ["O", 0.3551, 0.9511, 0.9662], ["Al", 0.1731, 0.6963, 0.362], ["O", 0.1343, 0.7995, 0.0218], ["O", 0.8071, 0.1271, 0.3301], ["O", 0.0586, 0.9973, 0.9768], ["Al", 0.6764, 0.9406, 0.8917], ["Al", 0.5741, 0.891, 0.625], ["Hf", 0.1997, 0.5445, 0.8279], ["Al", 0.0461, 0.3992, 0.3825], ["Al", 0.9581, 0.5477, 0.0238], ["Al", 0.475, 0.168, 0.3012], ["O", 0.2376, 0.9859, 0.2733], ["O", 0.7678, 0.6954, 0.267], ["O", 0.4152, 0.3793, 0.0725], ["O", 0.925, 0.6565, 0.6057], ["Al", 0.9155, 0.7641, 0.2403], ["O", 0.9003, 0.6895, 0.0799], ["O", 0.1873, 0.3177, 0.0339], ["Hf", 0.6459, 0.7159, 0.1362], ["O", 0.0783, 0.5661, 0.391], ["O", 0.1758, 0.5938, 0.6492], ["O", 0.3154, 0.6904, 0.4431], ["O", 0.573, 0.6395, 0.4374], ["Al", 0.5499, 0.9552, 0.2508], ["O", 0.5494, 0.5922, 0.7752], ["O", 0.907, 0.7959, 0.4028], ["O", 0.2681, 0.6393, 0.2254], ["O", 0.0848, 0.7678, 0.2404], ["Hf", 0.442, 0.6399, 0.3198], ["O", 0.7044, 0.5884, 0.6139], ["O", 0.9224, 0.9134, 0.1635], ["Hf", 0.1683, 0.1307, 0.3669], ["O", 0.4944, 0.0348, 0.6349], ["O", 0.8103, 0.7147, 0.8458], ["O", 0.4641, 0.7661, 0.6162], ["O", 0.2104, 0.1616, 0.5676], ["O", 0.2649, 0.7226, 0.8098], ["O", 0.6495, 0.325, 0.6636]]}, "structure_after_r2scan": {"lattice_angstrom": [[11.028, -0.265, -0.109], [-0.265, 10.789, -0.17], [-0.109, -0.17, 11.059]], "sites_fractional": [["O", 0.7181, 0.0608, 0.5912], ["O", 0.1981, 0.3841, 0.5017], ["O", 0.6493, 0.592, 0.9991], ["O", 0.3399, 0.416, 0.8299], ["O", 0.7689, 0.4838, 0.4025], ["Al", 0.8204, 0.0339, 0.1944], ["O", 0.9274, 0.3631, 0.2699], ["O", 0.151, 0.3403, 0.2645], ["O", 0.6736, 0.3508, 0.1389], ["Hf", 0.7515, 0.6871, 0.4508], ["O", 0.7764, 0.2655, 0.4916], ["Al", 0.0025, 0.87, 0.5077], ["O", 0.9395, 0.964, 0.623], ["O", 0.1042, 0.3724, 0.7597], ["Al", 0.1615, 0.6644, 0.1068], ["O", 0.5342, 0.054, 0.3805], ["Al", 0.5689, 0.4552, 0.0623], ["Hf", 0.0174, 0.2859, 0.1291], ["Al", 0.464, 0.0813, 0.9905], ["Hf", 0.3685, 0.3726, 0.4754], ["Al", 0.056, 0.5898, 0.5497], ["O", 0.4835, 0.0958, 0.1563], ["O", 0.253, 0.5686, 0.0076], ["Al", 0.0959, 0.2951, 0.5977], ["O", 0.6017, 0.3628, 0.915], ["O", 0.024, 0.2355, 0.4431], ["O", 0.8433, 0.9613, 0.9039], ["O", 0.8978, 0.3855, 0.004], ["O", 0.8607, 0.4471, 0.7575], ["O", 0.9672, 0.2038, 0.6638], ["O", 0.0267, 0.0022, 0.4197], ["Al", 0.6538, 0.6948, 0.8661], ["O", 0.1649, 0.0798, 0.7984], ["O", 0.371, 0.465, 0.3218], ["O", 0.5237, 0.576, 0.1734], ["O", 0.3914, 0.1813, 0.8822], ["Hf", 0.8835, 0.107, 0.5027], ["Hf", 0.9825, 0.043, 0.7906], ["Hf", 0.2663, 0.4485, 0.1623], ["O", 0.4947, 0.8098, 0.2327], ["Hf", 0.9437, 0.8206, 0.9542], ["O", 0.1231, 0.7712, 0.515], ["O", 0.4296, 0.2618, 0.6232], ["O", 0.4422, 0.4993, 0.5978], ["O", 0.6865, 0.9397, 0.1809], ["Hf", 0.7431, 0.2566, 0.9804], ["O", 0.3362, 0.2132, 0.3637], ["Al", 0.9524, 0.3219, 0.7882], ["Hf", 0.2919, 0.7529, 0.625], ["O", 0.9843, 0.4292, 0.5455], ["O", 0.6826, 0.8348, 0.51], ["O", 0.6456, 0.8619, 0.7641], ["O", 0.879, 0.1986, 0.8641], ["Hf", 0.7527, 0.3205, 0.3098], ["Al", 0.3196, 0.3083, 0.9476], ["O", 0.6226, 0.0909, 0.9445], ["Hf", 0.5945, 0.1768, 0.5453], ["Hf", 0.5122, 0.4089, 0.7551], ["Al", 0.5472, 0.63, 0.6057], ["O", 0.2794, 0.9235, 0.691], ["O", 0.0729, 0.5175, 0.1253], ["O", 0.0581, 0.1247, 0.2054], ["Hf", 0.1077, 0.95, 0.1578], ["Hf", 0.3242, 0.1081, 0.695], ["O", 0.0223, 0.5917, 0.8827], ["Hf", 0.2139, 0.8992, 0.8734], ["O", 0.0343, 0.8487, 0.8036], ["O", 0.8412, 0.1695, 0.1068], ["O", 0.5653, 0.2899, 0.3808], ["Hf", 0.7933, 0.4333, 0.5798], ["Al", 0.9054, 0.6094, 0.7651], ["O", 0.6358, 0.8197, 0.9773], ["O", 0.3615, 0.9563, 0.9657], ["Al", 0.1719, 0.6997, 0.3618], ["O", 0.1369, 0.7977, 0.0251], ["O", 0.8058, 0.1174, 0.3308], ["O", 0.0677, 0.9975, 0.9821], ["Al", 0.684, 0.9487, 0.8934], ["Al", 0.5968, 0.9088, 0.6218], ["Hf", 0.2031, 0.5435, 0.8289], ["Al", 0.0517, 0.3972, 0.3866], ["Al", 0.953, 0.5388, 0.0232], ["Al", 0.4706, 0.1758, 0.2994], ["O", 0.2348, 0.9909, 0.2793], ["O", 0.7578, 0.6985, 0.2578], ["O", 0.4122, 0.3747, 0.0713], ["O", 0.9258, 0.6484, 0.6144], ["Al", 0.9136, 0.7567, 0.2389], ["O", 0.907, 0.6816, 0.0829], ["O", 0.1828, 0.309, 0.0303], ["Hf", 0.6338, 0.7294, 0.1332], ["O", 0.0816, 0.5647, 0.3923], ["O", 0.1827, 0.5894, 0.6489], ["O", 0.3158, 0.7113, 0.4399], ["O", 0.5648, 0.631, 0.4372], ["Al", 0.5485, 0.9656, 0.2468], ["O", 0.5569, 0.5939, 0.7745], ["O", 0.9106, 0.7797, 0.4025], ["O", 0.2623, 0.6393, 0.2277], ["O", 0.0832, 0.7665, 0.2417], ["Hf", 0.4374, 0.6506, 0.3191], ["O", 0.7035, 0.5903, 0.6077], ["O", 0.9191, 0.9076, 0.1629], ["Hf", 0.1635, 0.1339, 0.3726], ["O", 0.4918, 0.0382, 0.6336], ["O", 0.8163, 0.7031, 0.8515], ["O", 0.4733, 0.7724, 0.6207], ["O", 0.2041, 0.159, 0.5709], ["O", 0.2696, 0.725, 0.8138], ["O", 0.6477, 0.3339, 0.6584]]}, "run_times": ["r²SCAN and HSE06 on the channel in our DFT code, 2 runs (3 to 12 atoms): 8 to 30 s each on 16 vCPUs (AMD EPYC, Intel Xeon).", "melt, quench and vibrations of the glass with PET-MAD, 6 runs (110 atoms): 1,183 to 3,055 s each on 4 vCPUs (AMD EPYC, Intel Xeon).", "r²SCAN relaxation of the glass in our DFT code, 6 runs (110 atoms): 103 to 421 s each on 16 vCPUs (AMD EPYC, Intel Xeon).", "levels of the glass in our DFT code, once with HSE06 and twice with dielectric-dependent PBE0, 6 runs (110 atoms): 289 to 497 s each on 16 vCPUs (AMD EPYC).", "melt and quench of the film with PET-MAD, 16 runs (133 atoms): 1,150 to 2,644 s each on 4 vCPUs (AMD EPYC, Intel Xeon).", "relaxation of the sheet on the film with PET-MAD and D3, 16 runs (169 atoms): 269 to 745 s each on 4 vCPUs (AMD EPYC, Intel Xeon).", "r²SCAN+rVV10 relaxation of the stack in our DFT code, 16 runs (169 atoms): 70 to 185 s each on 16 vCPUs (AMD EPYC, Intel Xeon)."]}